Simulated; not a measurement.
{"material": "amorphous In₇₁W₁₆Zn₁₃ oxide", "nominal_atomic_percent": {"In": 26.54, "O": 62.62, "W": 5.98, "Zn": 4.86}, "how_its_cells_were_made": "The learned potential PET-MAD-S 1.6 cooled 6 melts of about 100 atoms (starting temperature 3100 to 3400 K) at 68 to 74 K/ps, with its pressure corrected to DFT's, to 45% of their starting temperature, and then to 300 K in a few ps. VASP, in r²SCAN+rVV10 without spin, then relaxed each glass's atoms and volume at 0 K. Springs kept the hot anions from pairing. So fast a quench leaves more disorder than a real glass has, and the composition may really crystallise or unmix.", "cell": "Number 1 of 5. One cell's values scatter about the glass's.", "atoms_in_the_cell": {"In": 26, "O": 62, "W": 6, "Zn": 5}, "structure": {"method": "A learned potential's quench, last relaxed in r²SCAN+rVV10 by our DFT code.", "cubic_cell_side_angstrom": 10.932, "positions_angstrom": {"In": [[10.44, 5.96, 9.71], [2.93, 6.05, 9.23], [6.65, 0.68, 10.85], [1.31, 0.56, 9.54], [7.66, 1.93, 5.84], [3.5, 7.68, 3.75], [1.26, 3.37, 7.9], [4.26, 5.53, 6.12], [4.76, 6.16, 1.04], [6.59, 8.71, 1.52], [0.82, 9.49, 3.63], [9.03, 3.16, 8.96], [9.12, 4.9, 6.02], [6.65, 7.38, 4.53], [9.53, 0.22, 8.43], [9.44, 8.12, 6.77], [1.83, 9.02, 6.89], [1.23, 5.38, 3.44], [3.89, 2.85, 10.64], [4.01, 1.55, 7.21], [6.37, 9.81, 7.11], [5.43, 0.14, 4.38], [9.69, 0.21, 0.9], [6.94, 6.85, 9.28], [1.38, 7.54, 1.05], [3.73, 10.65, 1.42]], "O": [[8.0, 1.4, 1.49], [5.87, 8.54, 8.66], [5.34, 7.37, 2.74], [10.86, 2.0, 8.8], [10.1, 7.37, 0.49], [7.3, 3.84, 2.43], [4.85, 7.47, 5.54], [4.36, 10.47, 8.09], [3.16, 8.1, 8.2], [6.31, 2.06, 3.85], [8.36, 9.64, 7.71], [1.47, 3.28, 3.68], [6.8, 9.55, 5.09], [2.37, 9.0, 4.93], [0.83, 10.68, 7.55], [4.83, 3.6, 6.95], [3.99, 3.2, 4.19], [2.29, 3.14, 0.96], [5.59, 2.43, 9.19], [2.99, 1.09, 2.85], [10.85, 5.33, 5.07], [0.47, 7.41, 3.03], [2.13, 2.4, 6.22], [8.12, 6.73, 5.93], [0.9, 0.65, 4.38], [10.09, 9.86, 2.43], [0.31, 1.58, 0.48], [3.99, 7.52, 10.45], [10.22, 4.61, 7.85], [2.48, 5.13, 7.44], [0.44, 4.99, 1.57], [10.15, 9.48, 5.25], [8.16, 1.34, 9.59], [5.56, 5.82, 7.9], [5.27, 9.76, 10.87], [7.33, 4.69, 9.5], [5.9, 5.07, 4.48], [9.39, 1.45, 6.76], [4.48, 4.72, 9.92], [2.8, 10.19, 10.28], [8.61, 0.95, 4.03], [2.66, 6.01, 4.84], [5.43, 10.18, 2.57], [2.39, 9.18, 2.08], [3.69, 0.72, 5.3], [4.84, 4.18, 1.77], [9.84, 4.09, 10.64], [7.98, 8.19, 3.08], [6.6, 6.94, 0.36], [10.5, 10.22, 10.07], [1.3, 4.27, 9.91], [7.5, 3.55, 7.3], [4.88, 1.37, 0.7], [1.3, 6.99, 10.01], [6.04, 0.87, 6.51], [0.42, 7.52, 7.22], [8.57, 3.43, 4.67], [10.05, 2.92, 2.28], [8.95, 7.25, 8.87], [2.86, 6.35, 2.03], [7.96, 9.86, 0.3], [2.8, 2.01, 8.94]], "W": [[4.17, 9.15, 9.44], [5.98, 4.03, 8.42], [5.49, 3.71, 3.38], [8.48, 2.52, 2.94], [2.3, 1.85, 4.33], [0.55, 3.49, 0.58]], "Zn": [[9.25, 8.67, 10.26], [10.68, 0.4, 5.88], [9.62, 7.7, 2.3], [8.65, 9.9, 3.99], [1.19, 6.07, 6.27]]}}, "density": {"method": "The volume that VASP's r²SCAN+rVV10 gave after the learned potential's quench.", "known_error": "It was 4% from the measured density (root mean square) in 45 oxide glasses and dense films.", "g_per_cm3": 6.87}, "thermal_conductivity": {"method": "Calculated by the harmonic theory of Allen and Feldman, in r²SCAN+rVV10 without spin, by our plane-wave PAW DFT code. That relaxed the cell's atoms again at its volume, to 0.003 eV/Å, and found its force constants by perturbation theory, at 500 eV and Γ. They were interpolated to 4×4×4 wavevectors, with the long-ranged forces of the Born charges. A mode's diffusivity sums its couplings to the others by the heat flux, and we gave that sum's delta function a Gaussian's standard deviation of 1 meV, which is four spacings of the lower half of the modes. The modes have Bose–Einstein statistics, and the structure is frozen at every temperature. Anharmonicity, the long free paths of sound waves, any electrons' heat and a film's interfaces are left out.", "known_error": "It usually reads low, and it failed its check on films. For about 55 bulk oxide glasses at room temperature, it gave a median 0.8 of the measured value, and 0.65 to 1.1 for eight in ten. About a quarter of those were measured as diffusivities, which we multiplied by our own heat capacities. For 19 oxide and nitride films the median was 0.8 too, but that range was 0.5 to 1.6, and it predicted the changes between one laboratory's films no better than assuming none. In–Zn and In–Ga–Zn oxides read 0.45 to 0.75, and no oxide of Hf or Zr could be checked. Other temperatures are nearly unchecked, and the cold values can be much lower still, as Si₃N₄'s was at 100 K.", "at_300_k_w_per_m_k": 0.717, "along_x_y_and_z_at_300_k_w_per_m_k": [0.741, 0.688, 0.723], "by_temperature_w_per_m_k": {"100 K": 0.415, "150 K": 0.537, "200 K": 0.62, "250 K": 0.677, "300 K": 0.717, "400 K": 0.766, "500 K": 0.792, "600 K": 0.808}}, "dielectric_response": {"method": "Perturbation theory in r²SCAN+rVV10 by our DFT code, on a shifted 2×2×2 mesh, with the ions' part from the harmonic modes at Γ. One soft mode can dominate that part in a cell.", "known_error": "These weren't themselves checked against measurements. In 356 oxide cells both constants were a median 2% above those of a method in VASP, whose static constant erred by about 25% against measured oxides. That one was 1.6 to 1.8 times too high for five of nine films with much La or Zr, and only 0.4 to 0.6 of the four highest measured constants, those of Nb₂O₅, SrTa₂O₆, LaLuO₃ and a bismuth borate.", "electronic_dielectric_constant": 4.48, "static_dielectric_constant": 20.3, "mean_born_charges_e": {"In": 3.38, "O": -2.21, "W": 6.36, "Zn": 2.15}}, "notes_on_the_results": {"remarks": ["One melt gave no relaxation. The relaxation stalled."]}, "run_times": ["r²SCAN+rVV10 relaxation, perturbation theory with a field and Allen–Feldman sums in our DFT code (99 atoms): 511 s on 16 vCPUs (AMD EPYC)."]}